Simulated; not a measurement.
{"formula": "WPd12Al3", "space_group": "P4/mmm", "property": "orbital make-up of the electronic states", "method": {"name": "r²SCAN, with Löwdin's projections of the states", "program": "our DFT code", "known_error": "In our tests on 61 crystals, our DFT code and VASP agreed within 0.05 eV on a centre and 1 point on a share nine times in ten, but another choice of orbitals often changes a share by 10 to 60% of itself, and typically moves a centre by 0.1 eV, or by 0.3 for an early metal's d and 0.7 for a metal's p."}, "notes": ["Our DFT code projects the states on free atoms' orbitals, made orthogonal by Löwdin's method, and our own script averages over energy, so counts and shares are approximate.", "A shell's centre is the mean energy of the middle 80% of its filled states, over all its element's atoms, and its marks are the means around their 10% and 90% points. Its count includes its share of the bonds, so a formally empty shell has one too.", "Energies are from the Fermi level, and states are counted down to −12 eV, or −17 for W 5d and Al 3p. A shell may have gaps between its marks, so its centre is a mean and needn't be a level. Weight in a distant band can pull a mark far out, and the centre too.", "Densities of states are of both spins, and are converged to about 5%, except beside narrow peaks and in dips. Those at the Fermi level are averaged over about 0.1 eV, so beside a steep edge they take in its tail.", "The rest of the states lies in shells that aren't named, such as most elements' outer s, or in no orbital, as between the atoms. Most metals' empty p shells aren't projected on, so their neighbours' counts and shares take in part of that weight.", "These states are calculated without spin–orbit coupling, which would split W 5d."], "structure": {"cell": {"a": 3.876, "c": 15.573}, "sites": [["W", "1a", 0, 0, 0], ["Pd", "1c", 0.5, 0.5, 0], ["Pd", "1d", 0.5, 0.5, 0.5], ["Pd", "2h", 0.5, 0.5, 0.2482], ["Pd", "4i", 0, 0.5, 0.1221], ["Pd", "4i", 0, 0.5, 0.3754], ["Al", "1b", 0, 0, 0.5], ["Al", "2g", 0, 0, 0.2607]], "relaxed_in": "r²SCAN", "starting_structure": "a calculated one from the Alexandria database"}, "values": {"filled_shells": {"W 5d": {"electrons_per_atom": 4.6, "centre_eV": -3.64, "lower_mark_eV": -5.9, "upper_mark_eV": -0.7}, "Pd 4d": {"electrons_per_atom": 9.3, "centre_eV": -3.1, "lower_mark_eV": -5.3, "upper_mark_eV": -1.0}, "Al 3p": {"electrons_per_atom": 1.9, "centre_eV": -3.88, "lower_mark_eV": -6.1, "upper_mark_eV": -1.2}}, "states_at_the_fermi_level_per_eV_per_atom": 0.46, "mean_states_per_eV_per_atom_in_ranges_from_the_fermi_level": {"−1.5 to 0 eV": 0.95, "−0.3 to 0 eV": 0.6, "0 to 0.3 eV": 0.32, "0 to 1.5 eV": 0.47}, "shares_at_the_fermi_level_percent": {"Pd 4d": 63, "W 5d": 13, "Al 3p": 7, "the rest": 16}, "states_at_the_fermi_level_per_eV_per_atom_of_its_element": {"W 5d": 0.97, "Pd 4d": 0.39, "Al 3p": 0.18}}, "ground_state": {"method": "r²SCAN", "program": "our DFT code", "energy_above_hull_meV_per_atom": 37, "magnetic_order": "none"}, "notes_on_the_results": {"notes": ["Within 1.5 eV of the Fermi level the density of states, per eV and atom and averaged over about 0.1 eV, is highest (1.32) at −1.30 eV. Within 1.5 eV of the Fermi level it is lowest (0.28) at +0.20 eV."]}, "run_times": {"this_property": ["Our DFT code, r²SCAN single point with density of states (16 atoms, 243 k-points, 1,445-point k-mesh for the density of states): 28 s on 16 vCPUs (AMD EPYC)."]}}